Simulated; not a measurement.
{"formula": "MnFePd3", "space_group": "C2/m", "property": "altermagnetism and spin splitting", "method": {"name": "r²SCAN", "program": "dft", "known_error": "Its classing of a given order agreed with a second analysis for all 137 antiferromagnets in our tests, so it is as sure as the calculated order and structure."}, "notes": ["The remaining notes are on the crystal's structure and ground state.", "r²SCAN puts the magnetic metals Cr, Fe and Co too low in energy beside many of their compounds, so one that has been made can seem unstable, most of all where that element is among its competing phases.", "r²SCAN can give a metal moments that are too large, or that the real one lacks, and can choose the wrong order."], "values": {"is_altermagnet": false, "largest_spin_moment_within_a_sphere_μB": 4.07}, "structure": {"cell": {"a": 13.528, "b": 3.958, "c": 5.426, "beta": 97.02}, "sites": [["Mn", "4i", 0.1991, 0, 0.3438], ["Fe", "4i", 0.4084, 0, 0.9694], ["Pd", "4i", 0.0035, 0, 0.2471], ["Pd", "4i", 0.2037, 0, 0.849], ["Pd", "4i", 0.3945, 0, 0.4599]], "relaxed_in": "r²SCAN", "starting_structure": "a calculated one from the Alexandria database"}, "ground_state": {"method": "r²SCAN", "program": "dft", "energy_above_hull_meV_per_atom": 41, "magnetic_order": "antiferromagnetic"}, "notes_on_the_results": {"notes": ["In the calculated order, spins are parallel out to 2.46 Å, and opposed in all of the Mn–Mn pairs at 2.85 Å and in all of the Fe–Mn pairs at 2.88 Å. The real crystal's pattern can be another.", "It isn't an altermagnet, since a translation takes one spin's atoms to the other's, which makes the two spins' bands the same at every k-point. None of the orders that were searched is one."]}}